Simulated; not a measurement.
{"property": "hyperfine couplings of a paramagnetic defect, as ESR and ENDOR would see them", "host": "zircon, ZrSiO₄", "formula": "ZrSiO4", "defect": "La on a site of Zr next to a vacancy of O", "symbol": "La_Zr–v_O", "charge": 2, "spin_S": "1/2", "method": "Every coupling is calculated by DFT, and not measured, in the plane-wave PAW program VASP 6.6.1 (a patched build), with the tensors as in Szász, Hornos, Marsman and Gali (Phys. Rev. B 88, 075202). Each is under its method's name: the screened hybrid HSE06; DD-PBE0, an unscreened hybrid with a share of 1/ε∞ = 0.257 of exact exchange (with ε∞ from r²SCAN in our DFT code); the meta-GGA r²SCAN; or the GGA PBEsol. With less exact exchange a trapped carrier tends to spread further. The cell has 180 sites, on r²SCAN's lattice from our DFT code, with the Γ point alone, a cutoff of 400 eV and the PAW files La_GW, O, Si_GW and Zr_sv_GW. The starting structure and the spin came from an earlier search over sites, shapes and spins, in r²SCAN and HSE06 in our DFT code. HSE06 relaxed it at that spin, aiming at forces under 0.05 eV/Å. Each method was then made self-consistent at that one structure and spin, from HSE06's orbitals. The contact term includes VASP's perturbative term for the core's polarisation at O, which VASP finds with a GGA's potential in every method. It leaves out the frozen core's polarisation at La, Si and Zr. No quadrupole coupling is given for La, as the field gradient there depends too much on the PAW file or on spin–orbit coupling. The calculation is scalar-relativistic, with no spin–orbit coupling, and so has no g shift and no orbital term. It has no vibrations either. Nuclear spins, moments and abundances are from EasySpin's table, after Stone (IAEA INDC(NDS)-0658 and 0650).", "lab_check": "For nuclei other than transition-metal guests' own, the method passed its check against 73 measured couplings of 45 centres: HSE06's median error in a coupling's size was 7%, with 65 within 30%. DD-PBE0's was 7%, r²SCAN's 10% and PBEsol's 19%. HSE06's median error in 16 measured quadrupole couplings' sizes was 8%, and 58 of 71 centres had the point group of their source's model. Signs weren't checked, and many of the measured values were read from abstracts or from others' tables. Another 8 measured centres have no finished calculation.", "known_error": "In tests in HSE06 on a few centres, the largest coupling of the atom with the most spin changed by up to 7% in a cell twice as large (5 centres, in SiC, AlN, Si₃N₄ and HfO₂), by up to 3% with a higher cutoff and finer grids (9 centres), and by under 1% when relaxed further (10). In the first two of those tests, weaker couplings changed by up to 11% and 6%. All of those were at the Γ point. For five more centres in smaller cells of InGaZnO₄, In₂O₃ and ZnO, three of them at a mean-value point, the higher cutoff and finer grids changed none by over 4%. In narrower gaps the spin reaches further, and the errors are larger: for Se⁺ in Si, in PBEsol, 512 sites on a mesh changed the nearest Si's coupling by about 20%, and a weaker one by over a factor of two. Each PAW file was tested on a few small radicals or free ions, against all-electron X2C in PySCF in the same functional, with the coupling's operator by our own code. Each isotope below has VASP's error in a for the worst test with s-like spin, and for the worst with pure p or d spin, whose a comes from polarisation alone, where there was such a test. Those errors are percentages of the all-electron HSE06 value, and a positive one lies on the side away from zero. With p or d spin, much of r²SCAN's and PBEsol's difference from HSE06 in a is this error in the core's treatment, so b and the atoms' spins compare the functionals more fairly. The field gradients weren't tested in that way. Quadrupole couplings of B, Zn, Ga, Ge and In may be somewhat off. Searching 61 defects again, with three times the random moves, found a lower state at 7 of their 183 stable charges (4%).", "definitions": "Couplings are for H = S·A·I, with the state's whole spin S, and include the sign of the isotope's magnetic moment. The isotropic part a is the contact term. The axial part b is half of the dipolar principal value of largest size, so an axial tensor has a + 2b along its axis and a − b across it. At g = 2, 28.0 MHz splits a line by 1 mT. Vzz is the electric field gradient's principal value of largest size, and η is |Vxx − Vyy|/|Vzz|. In the methods other than HSE06, b and Vzz are from the principal values whose axes lie nearest to HSE06's. An atom's spin is the net spin, in electrons, of all the space that is nearer to it than to any other atom, so a vacancy's is shared among its neighbours. The parts by angular momentum are those within its PAW sphere, which misses much of a diffuse orbital and can take in some of a neighbour's. Places are in Å from the defect's middle. They and the axes are in the Cartesian frame of the primitive cell below. A small v is a vacancy.", "notes": ["The atom with the most spin lies 4.9 Å from the defect, so the defect's images in the next cells may have helped to set its place.", "A small a of Zr is rough, and wasn't used in finding the point group. The couplings were calculated with VASP's fine grid doubled. "], "structure_in_HSE06": {"in_words": "One La lies on an 8-fold site of Zr, with 7 O at 2.28 to 2.44 Å. A 3-fold site of O is empty, 2.10 Å from the La. Of the host's other atoms, these have drawn together: Si–O from 3.31 to 1.74 Å. Of the host's other atoms, these have drawn apart: O–Zr from 2.27 to 3.18 Å.", "atoms_as_element_x_y_z_spin": ["La 0.02 -1.03 -0.20 0.00", "O 0.00 -3.28 0.16 0.00", "O -2.26 -1.00 -0.59 0.00", "O 1.25 -1.05 1.89 0.00", "O 0.00 0.27 -2.25 0.00", "O -1.30 -1.02 1.85 0.00", "O -0.01 -2.30 -2.27 0.00", "O 2.43 -1.03 -0.54 0.09", "O -0.02 3.49 0.28 0.00", "Zr -0.01 2.37 -1.87 0.00", "Si -0.01 2.96 1.79 0.00", "O 1.97 2.13 -1.22 0.00", "O 1.23 2.08 2.32 0.00", "O -1.25 2.09 2.34 0.00", "O -2.01 2.18 -1.25 0.00", "O -0.01 4.07 3.13 0.00", "O 4.80 -1.29 -0.99 0.58", "O 6.55 -2.21 -2.14 0.31"]}, "spin_on_all_atoms_by_element": {"HSE06": {"La": 0.0, "O": 1.03, "Si": -0.01, "Zr": -0.02}, "DD-PBE0": {"La": 0.0, "O": 1.03, "Si": -0.01, "Zr": -0.02}, "r²SCAN": {"La": 0.01, "O": 1.03, "Si": -0.01, "Zr": -0.02}, "PBEsol": {"La": 0.01, "O": 1.02, "Si": -0.01, "Zr": -0.02}}, "isotopes": {"¹³⁹La": {"I": "7/2", "γ/2π_MHz/T": 6.061, "Q_barn": 0.2, "natural_abundance_percent": 99.91, "tests_on_radicals": {"with pure d spin": "none", "with s-like spin": {"all_electron_a_in_HSE06_MHz": 2920, "VASP's_error_percent": {"HSE06": -8, "r²SCAN": -11, "PBEsol": -17}}, "VASP's_error_in_b_in_HSE06_percent": -2}}, "¹⁷O": {"I": "5/2", "γ/2π_MHz/T": -5.774, "Q_barn": -0.0256, "natural_abundance_percent": 0.038, "tests_on_radicals": {"with s-like spin": {"all_electron_a_in_HSE06_MHz": -275, "VASP's_error_percent": {"HSE06": 3, "r²SCAN": 15, "PBEsol": 6}}, "with pure p spin": {"all_electron_a_in_HSE06_MHz": -58.8, "VASP's_error_percent": {"HSE06": 5, "r²SCAN": 69, "PBEsol": 19}}, "VASP's_error_in_b_in_HSE06_percent": 2}}, "²⁹Si": {"I": "1/2", "γ/2π_MHz/T": -8.465, "natural_abundance_percent": 4.6832, "tests_on_radicals": {"with s-like spin": {"all_electron_a_in_HSE06_MHz": -416, "VASP's_error_percent": {"HSE06": 1, "r²SCAN": -5, "PBEsol": 2}}, "with pure p spin": {"all_electron_a_in_HSE06_MHz": -145, "VASP's_error_percent": {"HSE06": 3, "r²SCAN": -15, "PBEsol": 8}}, "VASP's_error_in_b_in_HSE06_percent": -1}}, "⁹¹Zr": {"I": "5/2", "γ/2π_MHz/T": -3.975, "Q_barn": -0.176, "natural_abundance_percent": 11.22, "tests_on_radicals": {"with pure d spin": {"all_electron_a_in_HSE06_MHz": 241, "VASP's_error_percent": {"HSE06": 16, "r²SCAN": 58}}, "with s-like spin": {"all_electron_a_in_HSE06_MHz": -255, "VASP's_error_percent": {"HSE06": -12, "r²SCAN": -9, "PBEsol": -10}}, "VASP's_error_in_b_in_HSE06_percent": 0}}}, "about_the_shells": "No symmetry was imposed on the runs. The approximate point group has those of the crystal's operations that keep the nearby atoms within 0.07 Å (0.2 Å in a flexible network, if its bonds match), and the main spins and their couplings within 15%, in HSE06 or on a mesh if one was run. Spins and tensors are averaged over it, since the supercell and its k-point often have less symmetry than the defect. Where they split like nuclei by more than that, the group found is too low. A shell is the nuclei of one element that lie about as far from the defect's middle and whose principal values match within about 5% of the largest, by symmetry or by chance. Its values are their mean, and its place, neighbours and axis are those of one of them. Only the defect's own atoms, those with the most spin and the most strongly coupled are given, and none that lies nearly as close to the defect's image in the next cell. The values are for one frozen structure, whose spin can be gathered on fewer atoms than ESR finds. A real centre that hops or tunnels between like distortions shows their average, and one on another of the host's sites may differ.", "approximate_point_group": "C1", "shells": [{"nucleus": "¹³⁹La", "count": 1, "role": "the defect's own", "place_Å": "0.02 -1.03 -0.20", "from_the_nearest_atom_with_the_most_spin_Å": 4.85, "neighbours": "7 O at 2.28 to 2.44 Å", "spin_on_each_atom": {"HSE06": 0.004, "DD-PBE0": 0.004, "r²SCAN": 0.005, "PBEsol": 0.007}, "spin_in_its_sphere_in_HSE06": {"p": 0.003}, "isotropic_a_MHz": {"HSE06": 12.8, "DD-PBE0": 13.0, "r²SCAN": 18.7, "PBEsol": 8.34}, "axial_b_MHz": {"HSE06": 7.84, "DD-PBE0": 7.53, "r²SCAN": 12.1, "PBEsol": 14.7}, "principal_values_in_HSE06_MHz": [28.5, 5.06, 4.92], "axis_of_b_in_HSE06": "0.98 -0.06 -0.16"}, {"nucleus": "¹⁷O", "count": 1, "role": "the one with the most spin in HSE06", "place_Å": "4.80 -1.29 -0.99", "neighbours": "1 Si at 1.65 Å and 2 Zr at 2.12 to 2.88 Å", "spin_on_each_atom": {"HSE06": 0.581, "DD-PBE0": 0.587, "r²SCAN": 0.508, "PBEsol": 0.433}, "spin_in_its_sphere_in_HSE06": {"s": 0.011, "p": 0.495}, "isotropic_a_MHz": {"HSE06": -55.3, "DD-PBE0": -55.3, "r²SCAN": -78.0, "PBEsol": -30.2}, "core's_part_of_a_in_HSE06_MHz": 79.7, "axial_b_MHz": {"HSE06": -94.2, "DD-PBE0": -95.3, "r²SCAN": -82.8, "PBEsol": -68.4}, "principal_values_in_HSE06_MHz": [-244, 39.4, 38.4], "axis_of_b_in_HSE06": "-0.58 0.41 0.70", "quadrupole_coupling_eQVzz/h_MHz": {"HSE06": -9.73, "DD-PBE0": -9.89, "r²SCAN": -8.06, "PBEsol": -6.35}, "η_in_HSE06": 0.75}, {"nucleus": "¹⁷O", "count": 1, "place_Å": "6.55 -2.21 -2.14", "from_the_nearest_atom_with_the_most_spin_Å": 2.29, "neighbours": "1 Si at 1.65 Å and 2 Zr at 2.19 to 2.29 Å", "spin_on_each_atom": {"HSE06": 0.307, "DD-PBE0": 0.306, "r²SCAN": 0.301, "PBEsol": 0.284}, "spin_in_its_sphere_in_HSE06": {"s": 0.008, "p": 0.267}, "isotropic_a_MHz": {"HSE06": -49.8, "DD-PBE0": -50.0, "r²SCAN": -58.7, "PBEsol": -31.0}, "core's_part_of_a_in_HSE06_MHz": 43.5, "axial_b_MHz": {"HSE06": -51.5, "DD-PBE0": -51.3, "r²SCAN": -49.7, "PBEsol": -45.1}, "principal_values_in_HSE06_MHz": [-153, 2.32, 0.93], "axis_of_b_in_HSE06": "0.86 -0.30 -0.40", "quadrupole_coupling_eQVzz/h_MHz": {"HSE06": 3.78, "DD-PBE0": 3.77, "r²SCAN": 3.52, "PBEsol": 3.18}, "η_in_HSE06": 0.81}, {"nucleus": "¹⁷O", "count": 1, "place_Å": "2.43 -1.03 -0.54", "from_the_nearest_atom_with_the_most_spin_Å": 2.43, "neighbours": "1 Si at 1.60 Å, 1 Zr at 2.15 Å and 1 La at 2.44 Å", "spin_on_each_atom": {"HSE06": 0.087, "DD-PBE0": 0.085, "r²SCAN": 0.104, "PBEsol": 0.107}, "spin_in_its_sphere_in_HSE06": {"s": 0.001, "p": 0.079}, "isotropic_a_MHz": {"HSE06": -5.42, "DD-PBE0": -5.35, "r²SCAN": -10.7, "PBEsol": -2.94}, "core's_part_of_a_in_HSE06_MHz": 13.2, "axial_b_MHz": {"HSE06": -15.8, "DD-PBE0": -15.6, "r²SCAN": -18.3, "PBEsol": -17.7}, "principal_values_in_HSE06_MHz": [-37.0, 10.5, 10.2], "axis_of_b_in_HSE06": "0.99 0.07 0.13", "quadrupole_coupling_eQVzz/h_MHz": {"HSE06": 3.53, "DD-PBE0": 3.5, "r²SCAN": 3.45, "PBEsol": 3.4}, "η_in_HSE06": 0.56}, {"nucleus": "²⁹Si", "count": 1, "place_Å": "3.38 -1.10 -1.82", "from_the_nearest_atom_with_the_most_spin_Å": 1.65, "neighbours": "4 O at 1.60 to 1.65 Å", "spin_on_each_atom": {"HSE06": -0.009, "DD-PBE0": -0.009, "r²SCAN": -0.01, "PBEsol": -0.006}, "spin_in_its_sphere_in_HSE06": {"s": -0.003, "p": -0.007}, "isotropic_a_MHz": {"HSE06": 25.7, "DD-PBE0": 25.9, "r²SCAN": 24.7, "PBEsol": 19.6}, "axial_b_MHz": {"HSE06": -0.91, "DD-PBE0": -0.92, "r²SCAN": -0.66, "PBEsol": -0.66}, "principal_values_in_HSE06_MHz": [27.1, 26.2, 23.9], "axis_of_b_in_HSE06": "0.91 -0.10 0.40"}, {"nucleus": "²⁹Si", "count": 1, "place_Å": "6.60 -0.98 -3.24", "from_the_nearest_atom_with_the_most_spin_Å": 2.89, "neighbours": "4 O at 1.61 to 1.65 Å", "spin_on_each_atom": {"HSE06": -0.004, "DD-PBE0": -0.004, "r²SCAN": -0.004, "PBEsol": -0.002}, "spin_in_its_sphere_in_HSE06": {"s": -0.001, "p": -0.003}, "isotropic_a_MHz": {"HSE06": 11.9, "DD-PBE0": 11.8, "r²SCAN": 12.7, "PBEsol": 10.4}, "axial_b_MHz": {"HSE06": -0.53, "DD-PBE0": -0.53, "r²SCAN": -0.49, "PBEsol": -0.45}, "principal_values_in_HSE06_MHz": [12.6, 12.2, 10.8], "axis_of_b_in_HSE06": "-0.29 -0.41 0.86"}, {"nucleus": "⁹¹Zr", "count": 1, "place_Å": "6.75 -1.02 -0.20", "from_the_nearest_atom_with_the_most_spin_Å": 2.12, "neighbours": "8 O at 2.05 to 2.31 Å", "spin_on_each_atom": {"HSE06": -0.014, "DD-PBE0": -0.014, "r²SCAN": -0.012, "PBEsol": -0.009}, "spin_in_its_sphere_in_HSE06": {"s": -0.003, "p": -0.001, "d": -0.01}, "isotropic_a_MHz": {"HSE06": 10.9, "DD-PBE0": 10.9, "r²SCAN": 9.08, "PBEsol": 7.69}, "axial_b_MHz": {"HSE06": 0.47, "DD-PBE0": 0.47, "r²SCAN": 0.44, "PBEsol": 0.37}, "principal_values_in_HSE06_MHz": [11.8, 10.7, 10.1], "axis_of_b_in_HSE06": "0.40 0.42 0.81", "quadrupole_coupling_eQVzz/h_MHz": {"HSE06": -21.9, "DD-PBE0": -21.9, "r²SCAN": -23.1, "PBEsol": -23.6}, "η_in_HSE06": 0.74}, {"nucleus": "¹⁷O", "count": 1, "place_Å": "5.39 -1.06 1.64", "from_the_nearest_atom_with_the_most_spin_Å": 2.7, "neighbours": "1 Si at 1.64 Å and 2 Zr at 2.13 to 2.28 Å", "spin_on_each_atom": {"HSE06": 0.012, "DD-PBE0": 0.012, "r²SCAN": 0.015, "PBEsol": 0.016}, "spin_in_its_sphere_in_HSE06": {"s": 0.001, "p": 0.011}, "isotropic_a_MHz": {"HSE06": -5.22, "DD-PBE0": -5.25, "r²SCAN": -5.6, "PBEsol": -4.09}, "core's_part_of_a_in_HSE06_MHz": 1.73, "axial_b_MHz": {"HSE06": -2.37, "DD-PBE0": -2.34, "r²SCAN": -2.71, "PBEsol": -2.74}, "principal_values_in_HSE06_MHz": [-9.95, -2.9, -2.8], "axis_of_b_in_HSE06": "-0.06 -0.03 1.00", "quadrupole_coupling_eQVzz/h_MHz": {"HSE06": 3.2, "DD-PBE0": 3.19, "r²SCAN": 2.97, "PBEsol": 2.91}, "η_in_HSE06": 0.81}], "agreement_between_methods": {"about": "Each is against HSE06. The overlap is 1 − Σ|s − s′|/Σ(|s| + |s′|) over all atoms, and is 1 where their spins are the same. The counts and the mean are over the shells above that have a principal value of 5 MHz or more in HSE06, and the mean is of the changes' sizes, in the principal value whose axis lies nearest to that of HSE06's largest. DD-PBE0 has nearly HSE06's share of exact exchange in this host, so their agreement is little test.", "DD-PBE0": {"overlap_of_the_atoms'_spins": 0.99, "shells_with_the_same_sign_of_a": "8 of 8", "same_strongest_shell": true, "mean_change_in_the_largest_principal_value_percent": 1}, "r²SCAN": {"overlap_of_the_atoms'_spins": 0.92, "shells_with_the_same_sign_of_a": "8 of 8", "same_strongest_shell": true, "mean_change_in_the_largest_principal_value_percent": 15}, "PBEsol": {"overlap_of_the_atoms'_spins": 0.84, "shells_with_the_same_sign_of_a": "8 of 8", "same_strongest_shell": true, "mean_change_in_the_largest_principal_value_percent": 20}}, "host_crystal": {"space_group": "I4_1/amd", "primitive_cell_Å": ["3.3114 3.3114 2.9940", "-3.3114 -3.3114 2.9940", "3.3114 -3.3114 -2.9940"], "supercell_matrix": [[-3, -2, -2], [2, 0, -1], [0, -1, 2]], "nearest_image_Å": 13.8}, "run_times": ["a rough start in PBEsol or PBEsol+U, an HSE06 relaxation, and the couplings in HSE06 and then in the three other methods, in VASP (179 atoms): 17,784 s on 16 vCPUs (Intel Xeon)."]}